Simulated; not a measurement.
{"formula": "Tl2Se3", "space_group": "C2/c", "property": "surface energy and band edges", "of": {"face": "(1 1 -1)", "termination": "Tl, with Tl at 0.74 Å and Se at 1.19 Å beneath it as cut"}, "method": {"name": "r²SCAN+rVV10 on a slab, with HSE06 for the band edges that are marked so", "program": "dft", "known_error": "In our tests on ten faces, ionisation energies were on average 0.4 eV off in HSE06 and 0.8 in r²SCAN, and up to 1.1 and 1.7 too low (MgO), and seven faces' affinities 0.3 and 0.4 eV off on average, and up to 0.9 and 1.2; the surface energy is untested."}, "notes": ["The slab is bare and stoichiometric. A learned potential (PET-OMat) chose its cut and starting positions, from which r²SCAN+rVV10 relaxed it, with its middle held. A reconstruction may have been missed.", "The remaining notes are on the crystal's structure and ground state.", "Without spin–orbit coupling, a narrow gap in r²SCAN+rVV10 of a compound of Sb, Te, Hg or Tl can be too wide as well as too narrow."], "caution": "The crystal's structure or ground state is in some doubt; see the notes after the results.", "values": {"surface_energy_J_per_m2": 0.27, "ionisation_energy_eV": 4.39, "electron_affinity_eV": 3.6, "ionisation_energy_hse06_eV": 4.47, "electron_affinity_hse06_eV": 3.4, "gap_at_face_eV": 0.8, "tensile_surface_stress_averaged_over_directions_N_per_m": 0.0, "outer_atoms_move_out_from_slab_middle_A": {"Tl": -0.13}}, "structure": {"cell": {"a": 12.503, "b": 6.338, "c": 7.442, "beta": 110.74}, "sites": [["Tl", "8f", 0.1104, 0.1724, 0.4719], ["Se", "4e", 0, 0.644, 0.25], ["Se", "8f", 0.1869, 0.3373, 0.0648]], "relaxed_in": "r²SCAN+rVV10", "starting_structure": "a calculated one from the Materials Project", "slab": {"atoms": 50, "thickness_A": 23.8, "surface_cell": {"a": 7.01, "b": 8.46, "gamma": 77.8}}}, "ground_state": {"method": "r²SCAN+rVV10", "program": "dft", "energy_above_hull_meV_per_atom": 36, "magnetic_order": "none"}, "notes_on_the_results": {"notes": ["The cut breaks 13.8 Tl–Se (3.25 to 3.46 Å) bonds per nm², besides 8.6 Tl–Tl (3.47 to 3.66 Å) and 6.9 Tl–Se (3.64 Å) contacts, for the two new faces together.", "The values leave out spin–orbit coupling, which takes the crystal's gap from 0.80 to 0.72 eV, and can move both band edges.", "The remaining notes are on the crystal's structure and ground state.", "Learned potentials relaxed some other structures of this formula and put them higher, and DFT didn't calculate them, so one may still be lower."]}, "run_times": {"this_property": ["The learned potential PET-OMat, first guess at the structure, which DFT may not use (10 atoms): 7 s on 4 vCPUs (AMD EPYC).", "The learned potential PET-OMat, screening and relaxations of candidate slabs, 3 runs (at most 128 atoms): from 81 s (1 face) to 7.9 min (14 faces) on 16 vCPUs (AMD EPYC), summing to 11 min.", "r²SCAN+rVV10 relaxation in a fixed cell, 10 runs (cell with vacuum): from 40 s (30 atoms, 12 k-points, 7 steps) to 2.8 min (60 atoms, 8 k-points, 9 steps) on 16 vCPUs (AMD EPYC), summing to 14 min.", "r²SCAN+rVV10 single point, 16 runs: from 10 s (30 atoms, 6 k-points, cell with vacuum) to 86 s (40 atoms, 64 k-points, cell with vacuum) on 16 vCPUs (AMD EPYC), summing to 9.9 min.", "r²SCAN+rVV10 single point, 3 runs (10 atoms): from 21 s (128 k-points) to 25 s (112 k-points) on 4 vCPUs (AMD EPYC), summing to 69 s.", "r²SCAN+rVV10 single point with band energies, 3 runs (cell with vacuum): from 51 s (30 atoms, 20 k-points, bands at 20 k-points) to 2.2 min (60 atoms, 15 k-points, bands at 14 k-points) on 16 vCPUs (AMD EPYC), summing to 4.7 min.", "r²SCAN+rVV10 single point with band energies, 2 runs (10 atoms, bands at 1 k-point): 10 s (60 k-points) and 11 s (75 k-points) on 4 vCPUs (AMD EPYC).", "HSE06 single point with band energies (10 atoms, 60 k-points, bands at 9 k-points): 28 s on 16 vCPUs (AMD EPYC).", "HSE06 single point, 3 runs (cell with vacuum): from 44 s (20 atoms, 9 k-points) to 4.7 min (40 atoms, 6 k-points) on 16 vCPUs (AMD EPYC), summing to 7.0 min.", "Together these used 12 vCPU-hours.", "These runs were for 5 cuts of its faces together."]}}